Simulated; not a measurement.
{"film": "amorphous In–Ga–Zn oxide (In:Ga:Zn = 1:4:1)", "defect": "a proton", "series": "Protons in whole cells of amorphous In–Ga–Zn oxides, from film to film", "method": "Plane-wave PAW DFT in our DFT code, at the one k-point (¼, ¼, ¼) and at the film's own fixed lattice. r²SCAN found the structures, with the middle of a smooth cutoff at 330 eV in the searches and then at 540 eV. HSE06, DD-PBE0 and HISS are single points at those structures, at 510 eV. DD-PBE0 has 1/ε∞ = 0.294 of exact exchange, by the film's calculated ε∞, and HISS is a double range-separated hybrid. An even number of electrons was relaxed without spin, and then tested for a lower magnetic state in r²SCAN, but not in the hybrids. \"HSE06, relaxed\" has each structure converged again in HSE06. The search alone was at the k-point (½, ½, ½). A site is named by the metals about its O in the perfect film. The proton was relaxed from three starts on every O, and from more on the lower ones, with no anneal of the film. The hydride was relaxed in holes throughout the cell, and again about the lowest. A minimum or a hop wasn't kept if its atoms that move over 0.5 Å are 20 or more, and form a chain across the cell, and so join their own images. A glass can relax for good when it's disturbed. So at low or limiting minima the defect was undone and the film relaxed, and any gain of over 0.05 eV was added back there, and at each minimum that is nearer to that film than to the first. That test can miss a gain, so a low site may still owe some of its depth to one. It can also find a gain that a form hadn't taken, which puts that form too high. At −1, H was also searched throughout the cell as a hydroxyl beside two electrons that metals trap, mostly by drawing two metals together as the O between them made way. That search was at (¼, ¼, ¼), and passed over any form whose undoing left the glass itself lower. Each such form has its own correction for images. It had no hops, so how fast it arises is unknown. The table's energies are r²SCAN single points at 540 eV on the search's structures. An O's lowest minimum may also be one that the search for hops came upon, and the low sites were searched hardest. The cell's lowest were relaxed again at 540 eV. A linear fit of ours, of the hybrids' energies to interatomic distances, then picked any further minima of charge +1 that a hybrid might put under the lowest, and up to three of those were converged too. One was passed over if it lay in another relaxed film, or if its own or a neighbour's undoing showed a gain in r²SCAN, or by that fit one of over half its depth in a hybrid. No value is the fit's. A formation energy has the Fermi level at the same method's conduction edge, with the atoms at rest, counts O from ½O₂ and H from ½H₂, and has Kumagai and Oba's correction for a charge's images, as the mean over the cell's converged structures at that charge. The level is the Fermi level at which the lowest forms that were found at the two charges tie, wherever they lie in the cell. It's counted from that edge, so one in the gap is negative. Lengths, charges and harmonic wavenumbers are r²SCAN's. In, Ga and Zn count as bonded to O within 2.65, 2.35 and 2.5 Å, and to H within 2.45, 2.2 and 2.25. A bond to O is broken or made if it passes that by 0.15 Å on both sides.", "film's_making": "The film is modelled by 8 cubic, periodic and stoichiometric cells of 174 atoms, with no surface and no hydrogen of their own. A learned potential cooled each from a melt, at 10 K/ps from 1,900 to 700 K, at no pressure. r²SCAN relaxed the cells to zero pressure, though a cube keeps a shear stress of about 1 GPa, and aged them: it put a vacancy (neutral, and +2) or a proton at each O, or a hydride beside each metal atom, relaxed, undid that and relaxed again, and kept any form that was over 0.04 eV lower with no O–O or metal–metal bond. A wider search can still find lower ones. A sputtered or ALD film isn't made so, and its structure may differ.", "known_errors": "In six cells of different compositions, r²SCAN's search for the proton went on with more starts at every O and about 70% more hops, which lowered the lowest site in one, by 0.06 eV. An anneal by a learned potential, of 32 ps at up to 900 K, then led to a deeper site in two, by 0.12 and 0.18 eV (9 and 15% of the long-range barrier), or in all six, by up to 0.5, if changes that span the cell count. None of those cells was of lowered density. Some of a site's depth in a hybrid may be a gain of the film's that r²SCAN lacks. The remaining tests were of defects at single sites in such films. Forms in five compositions were relaxed again in cells eight times as large, in r²SCAN at the lower cutoff and with no new search. Some bare vacancies then gave their electrons to the band, and fell by 0.4 to 1.5 eV (30% of r²SCAN's gap or more), so the small cell can hold forms that a film wouldn't. They were all three neutral ones whose filled level lay within 0.3 eV of the conduction edge, three of 13 from there to 0.7, and seven of nine at +1 within 0.6, but none of 13 deeper forms. With electrons kept at the defect, 39 levels moved by 0.05 eV (root mean square; 4% of that gap), and 81 formation energies by 0.06, but 20 others, in which more than five atoms move over 0.5 Å, by 0.18 (15%). At the same structures, 16 r²SCAN levels differed in VASP by 0.04 eV, and 40 formation energies by 0.07 (root mean squares; 3 and 5% of the gap). From each method's conduction edge, 29 levels lay on average 0.57 eV higher in r²SCAN than in the RPA with G₀W₀'s edge, and 0.40 higher in HSE06 (19 and 14% of G₀W₀'s gap). DD-PBE0's and HISS's differed from the RPA's by 2 and 5% of it (root mean squares), though their gaps are 17% wider. Those tests were made before the hydroxyl was searched at −1. With about twice the starts its energy stayed within 0.05 eV at 17 of 24 sites, fell at six, by up to 0.3 eV (about 25% of r²SCAN's gap), and rose at one, by 0.4. A site then also starts from the whole cell's other minima, which lowered about one in eight, by a median of 0.3 eV and up to 1.2. Others may be missed by as much. In cells eight times as large, 20 forms with two electrons trapped beside one H were relaxed again too. Five of the nine whose filled level lay over r²SCAN's conduction edge or within 0.3 eV of it gave them to the band, but none of 11 deeper ones. With their electrons kept, their levels moved by 0.05 eV (root mean square; 3% of r²SCAN's gap). With the hydroxyl, 13 r²SCAN levels differed in VASP by 0.02 eV (2% of the gap), and 11 lay on average 0.57 eV over the RPA's, HSE06's 0.36 over, DD-PBE0's 0.04 under and HISS's 0.06 over (19, 12, 1 and 2% of G₀W₀'s gap). The correction for images puts its whole charge at the H, which by a model of two point charges lowers its level by about 0.02 eV.", "lab_check": "We found no measured thermodynamic level or formation energy of this defect in an amorphous film, so those and their trends with composition are unchecked. r²SCAN and HSE06 make H a shallow donor in crystalline ZnO, In₂O₃ and β-Ga₂O₃, as H or muonium is observed to be, while DD-PBE0 and HISS put its (+1/−1) level 0.3 eV under β-Ga₂O₃'s conduction edge. In dense amorphous InGaZnO₄ each method makes the lowest H⁺ stabler than the lowest H⁻ up to the conduction edge, in all eight cells, and in HSE06 no neutral atom was stable at any of 58 sites, as measured carriers and muons imply. A hydroxyl beside two trapped electrons, which was searched after that check, is stabler than the cell's lowest H⁺ at the edge in one of them in DD-PBE0 and HISS, and in none in r²SCAN or HSE06. With no bar set, H⁻'s filled level there (at the 50 or so sites where it stood out from the valence band) was on average 27% shallower in HSE06 than a measured state that grows with H but may be OH's, and 3 to 6% deeper in HISS and DD-PBE0. Five of hydrogen's harmonic wavenumbers in crystalline ZnO and In₂O₃ were 5.3% from measured ones in r²SCAN (root mean square, with the stretches' anharmonicity taken out), which just misses our bar of 5%. HSE06's gap of amorphous InGaZnO₄ is 21% under measured ones, and DD-PBE0's and HISS's are 8 to 9% over.", "cell": {"name": "cell 7", "atoms": "In12 Ga48 Zn12 O102", "side_Å": 12.89, "film's_density_g/cm³": 5.53, "defects_per_cm³": "5e+20"}, "table_in_r²SCAN": {"columns": "the O and its metals; and at its lowest minimum, H's distances to that O and to the next in Å, the furthest move of an atom of the film in Å, and the energy. Energies are in eV, over the table's lowest.", "rows": ["72 InGaZn 0.978 1.99 0.5 0.48", "74 Ga2Zn 0.977 2.15 0.4 0.91", "75 Ga3 0.966 2.22 0.3 1.22", "76 InGa2 0.982 2.06 0.6 1.00", "77 Ga4 1.040 1.50 0.6 0.86", "78 InGa2 0.972 1.99 1.2 0.35", "79 Ga2Zn 0.976 2.33 0.3 1.14", "80 In2GaZn 0.974 2.40 1.0 0.58", "81 Ga2Zn 0.991 1.81 0.4 1.28", "82 Ga3 1.004 1.66 0.9 0.54", "83 InGa2 0.973 2.43 0.4 1.03", "84 InGa2 0.964 2.34 1.1 0.42", "85 InGaZn 0.990 1.71 0.4 0.91", "86 Ga3Zn 1.005 1.60 0.6 1.01", "87 InGa2 0.998 1.76 0.4 0.98", "88 In2Ga 0.979 2.00 0.8 0.41", "89 Ga2 0.971 2.46 0.2 0.70", "90 InGaZn 0.980 2.10 0.4 0.83", "91 In2Ga2 1.012 1.61 0.6 1.22", "92 InGaZn2 0.996 1.74 1.6 0.34", "93 Ga3 1.000 1.65 1.2 0.95", "94 InGaZn 0.981 2.03 0.7 0.94", "95 Ga2Zn 0.980 2.05 0.3 1.01", "96 Ga2Zn 1.038 1.53 0.3 0.94", "97 InGa2Zn 0.981 1.96 0.5 1.34", "98 InGaZn 0.971 2.29 0.3 0.61", "99 Ga3 0.992 1.85 1.0 0.75", "100 InGa2 0.978 2.04 0.6 0.59", "101 Ga2Zn 0.975 2.33 0.7 0.88", "102 Ga3Zn 0.979 2.13 1.0 1.93", "103 In2GaZn 0.987 1.76 1.2 0.60", "104 InGa2 0.987 1.82 0.3 0.97", "105 InGa2 0.985 1.77 1.1 0.44", "106 In3Ga 1.018 1.59 0.4 1.25", "107 InGaZn 0.990 1.83 0.8 1.12", "108 GaZn2 0.976 2.07 0.9 0.60", "109 InGa2Zn 0.989 1.70 1.2 0.62", "110 InGa2 0.972 2.69 0.3 1.62", "111 InGa2 0.979 2.25 0.6 0.75", "112 Ga3 1.023 1.50 0.5 1.37", "113 Ga3 0.994 1.74 1.2 0.34", "114 Ga2 0.971 2.46 0.8 0.37", "115 In2Ga2 0.977 2.21 0.4 1.74", "116 Ga2Zn 0.980 2.19 0.6 0.80", "117 InGa2 0.977 2.24 0.6 0.77", "118 Ga3 1.024 1.60 1.2 0.76", "119 Ga3 0.980 2.03 1.3 1.04", "120 InGa2 0.989 1.97 0.6 1.17", "121 Ga2Zn 0.977 1.97 0.6 0.23", "122 InGa2 0.974 2.35 0.2 0.73", "123 In2Ga2 1.018 1.46 0.9 1.30", "124 Ga2Zn2 1.025 1.50 1.7 0.44", "125 Ga3 1.038 1.62 0.9 0.70", "126 Ga2Zn 0.993 1.75 0.3 0.51", "127 Ga3 0.996 1.73 0.9 0.98", "128 Ga3 0.995 1.68 0.7 1.19", "129 InGa2Zn 0.982 1.88 1.1 1.08", "130 In2Ga 0.983 2.25 0.5 1.15", "131 Ga3 0.980 2.23 0.4 1.17", "133 Ga2 0.976 2.04 0.4 0.60", "134 Ga3 1.042 1.50 1.1 0.97", "135 Ga3 0.979 1.87 0.6 0.58", "136 Ga3Zn 1.021 1.63 1.7 0.54", "137 In2Ga 1.029 1.59 0.6 0.93", "138 Ga3 0.987 2.10 0.4 0.65", "139 In2Ga2 0.986 1.78 0.7 1.74", "140 Ga3 1.044 1.42 0.6 0.88", "141 Ga2Zn2 1.036 1.51 0.6 1.16", "142 In2GaZn 0.976 2.15 1.0 0.92", "143 InGaZn 0.992 1.81 1.1 0.54", "144 Ga3 0.982 1.84 1.2 0.67", "145 InGa2 0.981 1.85 0.9 0.72", "146 InGa2Zn 1.011 1.53 0.7 0.93", "147 In2GaZn 0.978 2.08 0.6 0.62", "148 In2GaZn 1.005 1.67 0.4 1.18", "149 Ga2Zn2 0.978 2.07 1.4 0.48", "150 Ga3Zn 0.971 2.08 0.7 0.58", "151 Ga2Zn 0.975 2.33 0.2 0.95", "152 InGa3 0.978 1.91 1.2 1.20", "153 Ga3 1.027 1.54 0.4 0.58", "154 InGa2 0.992 1.97 0.6 1.11", "155 Ga3Zn 0.980 2.12 0.6 1.15", "156 Ga3 0.971 2.68 0.3 1.00", "157 InGa2Zn 0.968 2.23 1.1 0.68", "158 InGaZn 0.971 2.42 0.7 0.00", "159 Ga3 1.024 1.64 0.9 0.82", "160 Ga2Zn 0.973 2.23 1.2 0.23", "161 InGaZn2 0.990 1.63 0.7 1.00", "162 Ga2Zn 0.969 2.80 0.4 0.73", "163 InGa2 0.976 2.13 1.1 0.77", "164 Ga3 1.054 1.51 1.2 1.05", "165 InGa2 0.983 2.15 0.6 0.44", "166 In2GaZn 0.980 2.21 1.0 1.00", "167 Ga3 1.000 1.87 0.2 1.13", "168 Ga2Zn 0.988 1.75 0.3 1.17", "169 InGaZn 0.973 2.46 0.5 0.32", "170 Ga2Zn 0.976 2.11 0.2 1.23", "171 InGaZn 0.972 2.24 0.5 0.80", "172 Ga4 0.981 1.85 0.6 1.08", "173 Ga4 1.022 1.55 1.2 1.31"], "mean_eV": 0.86, "standard_deviation_eV": 0.35, "mean_by_metals_eV": {"Ga2": "0.56 at 3 sites", "InGaZn": "0.65 at 10 sites", "Ga2Zn2": "0.70 at 3 sites", "InGa2": "0.82 at 17 sites", "In2GaZn": "0.82 at 6 sites", "In2Ga": "0.83 at 3 sites", "Ga2Zn": "0.86 at 14 sites", "Ga3": "0.88 at 22 sites", "InGa2Zn": "0.93 at 5 sites", "Ga3Zn": "1.04 at 5 sites", "Ga4": "1.09 at 3 sites", "In2Ga2": "1.50 at 4 sites"}}, "O_on_which_no_minimum_was_kept": {"InGa2Zn": 1, "InGa3": 1}, "cell's_gap_eV": {"r²SCAN": 1.79, "HSE06": 2.99, "DD-PBE0": 4.14, "HISS": 3.94, "HSE06, relaxed": 3.04}, "lowest_at_charge_+1": [{"site": "O 158 (InGaZn)", "its_metals_in_the_perfect_film_(and_how_many_O_each_has)": "Ga at 1.80 Å (4 O), In at 2.07 Å (6 O), Zn at 2.09 Å (5 O)", "hydrogen_is": "a hydroxyl", "hydrogen": [{"nearest_O_Å": 0.971, "next_O_Å": 2.42, "between_those_O_Å": 3.22, "nearest_O's_metals": "Ga at 1.87 Å (4 O), In at 2.25 Å (6 O)", "Bader_charge_e": 0.61}], "H's_wavenumbers_cm⁻¹": [3669, 1059, 534], "film's_change": {"furthest_move": "O by 0.67 Å", "move_over_0.5_Å": "1 O", "bonds_broken": "2 Ga–O and 1 Zn–O", "bonds_made": "1 Ga–O"}, "atoms_within_3.5_Å_xyz": "H 0.00 0.00 0.00; O 0.05 -0.93 0.29; Ga -0.85 -1.02 1.92; O -0.43 2.19 0.94; O -1.51 -0.14 -2.00; O 2.17 1.51 0.28; In 1.19 -2.33 -1.06; Ga -0.03 0.22 -3.04; Zn -1.95 -1.99 -1.47; O -2.66 -0.65 1.68; Ga 3.09 0.02 0.88; O 1.35 -1.01 -2.76; O 2.91 -1.65 -0.01; O -0.36 0.01 3.33; Ga 2.22 2.05 -1.53; O 0.87 1.83 -2.78; Ga 1.26 2.96 1.29", "formation_energy_eV": {"r²SCAN": -0.81, "HSE06": -0.66, "DD-PBE0": -0.23, "HISS": -0.45, "HSE06, relaxed": -0.65}}, {"site": "O 158 (InGaZn)", "its_metals_in_the_perfect_film_(and_how_many_O_each_has)": "Ga at 1.80 Å (4 O), In at 2.07 Å (6 O), Zn at 2.09 Å (5 O)", "hydrogen_is": "a hydroxyl", "hydrogen": [{"nearest_O_Å": 0.971, "next_O_Å": 2.42, "between_those_O_Å": 3.23, "nearest_O's_metals": "Ga at 1.86 Å (4 O), In at 2.27 Å (6 O)", "Bader_charge_e": 0.61}], "H's_wavenumbers_cm⁻¹": [3661, 1059, 542], "film's_change": {"furthest_move": "O by 0.67 Å", "move_over_0.5_Å": "1 O", "bonds_broken": "1 Ga–O and 1 Zn–O"}, "atoms_within_3.5_Å_xyz": "H 0.00 0.00 0.00; O 0.03 -0.93 0.27; Ga -0.82 -1.04 1.92; O -0.49 2.19 0.92; O -1.54 -0.14 -2.02; O 2.12 1.50 0.26; In 1.17 -2.34 -1.09; Ga -0.07 0.23 -3.07; Zn -1.97 -1.99 -1.50; Ga 3.06 0.02 0.87; O -2.65 -0.73 1.69; O 1.31 -1.00 -2.78; O 2.89 -1.64 -0.03; O -0.42 0.03 3.32; Ga 2.18 2.06 -1.55; Ga 1.22 2.96 1.27; O 0.82 1.83 -2.80", "formation_energy_eV": {"r²SCAN": -0.8, "HSE06": -0.63, "DD-PBE0": -0.19, "HISS": -0.38, "HSE06, relaxed": -0.61}}, {"site": "O 158 (InGaZn)", "its_metals_in_the_perfect_film_(and_how_many_O_each_has)": "Ga at 1.80 Å (4 O), In at 2.07 Å (6 O), Zn at 2.09 Å (5 O)", "hydrogen_is": "a hydroxyl", "hydrogen": [{"nearest_O_Å": 0.971, "next_O_Å": 2.41, "between_those_O_Å": 3.22, "nearest_O's_metals": "Ga at 1.87 Å (4 O), In at 2.26 Å (6 O)", "Bader_charge_e": 0.61}], "H's_wavenumbers_cm⁻¹": [3662, 1060, 533], "film's_change": {"furthest_move": "O by 0.67 Å", "move_over_0.5_Å": "2 O", "bonds_broken": "1 In–O, 2 Ga–O and 1 Zn–O", "bonds_made": "1 Ga–O"}, "atoms_within_3.5_Å_xyz": "H 0.00 0.00 0.00; O 0.03 -0.93 0.27; Ga -0.87 -1.03 1.91; O -0.43 2.18 0.95; O -1.54 -0.14 -2.01; O 2.15 1.50 0.25; In 1.17 -2.33 -1.08; Ga -0.06 0.21 -3.05; Zn -1.97 -1.99 -1.48; Ga 3.08 0.01 0.86; O -2.68 -0.66 1.67; O 1.32 -1.02 -2.79; O 2.89 -1.65 -0.03; O -0.37 0.00 3.32; Ga 2.19 2.06 -1.56; Ga 1.26 2.95 1.30; O 0.85 1.81 -2.85", "formation_energy_eV": {"r²SCAN": -0.8, "HSE06": -0.68, "DD-PBE0": -0.26, "HISS": -0.5, "HSE06, relaxed": -0.67}}], "lowest_H⁻_at_charge_−1,_from_165_starts": [{"hydrogen_is": "H on metal", "hydrogen": [{"nearest_O_Å": 2.481, "its_metals": "Zn at 1.64 Å (3 O), Ga at 1.83 Å (5 O)", "Bader_charge_e": -0.48}], "H's_wavenumbers_cm⁻¹": [1567, 1128, 775], "film's_change": {"furthest_move": "Ga by 1.01 Å", "move_over_0.5_Å": "2 Ga, 1 Zn and 1 O", "bonds_broken": "1 In–O, 3 Ga–O and 1 Zn–O", "bonds_made": "2 Ga–O"}, "atoms_within_3.5_Å_xyz": "H 0.00 0.00 0.00; Zn 1.22 0.37 -1.02; Ga 0.67 -0.79 1.51; Ga -1.21 1.63 1.26; O 2.40 -0.05 0.62; O -1.07 -1.70 1.49; O -0.04 0.77 2.41; O -1.50 -1.04 -1.79; O -2.51 0.72 0.26; O 1.22 -2.41 0.32; Ga -1.82 -2.05 -0.26; O -0.23 2.74 0.20; Ga -2.33 0.61 -1.63; O -0.99 1.62 -2.42; O 1.11 -0.14 -2.96; O 1.75 2.17 -1.75; Ga 0.06 3.00 -1.61; Ga 2.91 -1.81 0.07", "formation_energy_eV": {"r²SCAN": 0.36, "HSE06": 0.1, "DD-PBE0": -0.44, "HISS": -0.47, "HSE06, relaxed": 0.06}}, {"hydrogen_is": "H on metal", "hydrogen": [{"nearest_O_Å": 2.32, "its_metals": "In at 1.74 Å (4 O)", "Bader_charge_e": -0.39}], "H's_wavenumbers_cm⁻¹": [1787, 606, 408], "film's_change": {"furthest_move": "O by 1.47 Å", "move_over_0.5_Å": "4 O and 1 Zn", "bonds_broken": "2 In–O and 1 Ga–O", "bonds_made": "1 Ga–O and 1 Zn–O"}, "atoms_within_3.5_Å_xyz": "H 0.00 0.00 0.00; In 1.53 0.79 0.24; O -1.39 -1.61 -0.93; Ga -2.09 -1.44 0.75; O 0.50 2.53 1.01; Zn -1.02 -0.59 -2.52; O 2.60 -0.26 -1.24; Ga 0.04 -2.81 -0.94; O 2.05 -0.31 2.15; Zn 1.06 -2.05 1.99; O -0.94 -2.24 1.91; O -2.72 0.13 1.45; O 1.48 -2.77 0.19; O -0.76 1.29 -2.87; O -2.68 2.02 -0.69; O 0.50 -2.14 -2.68", "formation_energy_eV": {"r²SCAN": 0.48, "HSE06": 0.27, "DD-PBE0": -0.24, "HISS": -0.15, "HSE06, relaxed": 0.23}}], "level_(+1/−1)_with_H⁻_alone_at_−1,_from_the_conduction_edge_eV": {"r²SCAN": 0.58, "HSE06": 0.39, "DD-PBE0": -0.09, "HISS": 0.02, "HSE06, relaxed": 0.36}, "methods_agree_on_its_sign": false, "lowest_hydroxyls_beside_two_trapped_electrons_at_charge_−1,_from_384_starts": [{"hydrogen_is": "a hydroxyl", "hydrogen": [{"nearest_O_Å": 0.968, "next_O_Å": 2.11, "between_those_O_Å": 2.86, "nearest_O's_metals": "Ga at 1.99 Å (3 O), Zn at 2.11 Å (5 O), Ga at 2.13 Å (6 O)", "Bader_charge_e": 0.59}], "trapped_electrons": {"of_the_highest_filled_level": "Ga with 3 O has 19% (and gains 0.61 e), Ga with 3 O has 19% (and gains 0.57 e)", "closest_of_those_metals": "Ga–Ga at 2.40 Å, against 2.91 in the perfect film"}, "H's_wavenumbers_cm⁻¹": [3692, 969, 498], "film's_change": {"furthest_move": "O by 1.96 Å", "move_over_0.5_Å": "2 O, 2 Ga and 1 Zn", "bonds_broken": "4 Ga–O and 1 Zn–O", "bonds_made": "2 Ga–O and 2 Zn–O"}, "atoms_within_3.5_Å_xyz": "H 0.00 0.00 0.00; O -0.65 -0.70 -0.18; O -0.16 2.03 0.53; Ga -0.90 -1.71 1.51; Zn -2.56 0.19 -0.27; Ga -0.60 -1.58 -2.12; O 1.34 -1.51 -1.95; Ga 1.28 2.49 -0.60; O 2.62 1.24 0.11; O -0.19 0.20 -3.04; Ga -0.07 2.03 2.35; O -2.59 -0.77 1.54; O -2.44 -0.77 -2.11; Ga 1.90 0.10 -2.73; O -2.47 1.89 -1.21; O -0.75 -3.19 -1.10; O 1.48 1.16 2.91", "formation_energy_eV": {"r²SCAN": 0.61, "HSE06": 0.44, "DD-PBE0": -0.01, "HISS": 0.16, "HSE06, relaxed": 0.41}, "notes": ["The film doesn't go back once this form is undone, but in r²SCAN stays 3.09 eV over where it began, which could hide a gain of its own."]}, {"hydrogen_is": "a hydroxyl", "hydrogen": [{"nearest_O_Å": 0.98, "next_O_Å": 1.65, "between_those_O_Å": 2.62, "nearest_O's_metals": "Ga at 1.98 Å (5 O), Zn at 2.07 Å (5 O), Ga at 2.21 Å (5 O)", "Bader_charge_e": 0.6}], "trapped_electrons": {"in_a_bond_whose_level_is_mixed_with_r²SCAN's_highest_valence_state,_or_lies_under_it": "Ga with 3 O (and gains 0.69 e), Ga with 3 O (and gains 0.53 e)", "closest_of_those_metals": "Ga–Ga at 2.60 Å, against 3.43 in the perfect film"}, "H's_wavenumbers_cm⁻¹": [3313, 1055, 1026], "film's_change": {"furthest_move": "O by 2.95 Å", "move_over_0.5_Å": "1 O", "bonds_broken": "2 Ga–O", "bonds_made": "1 Zn–O"}, "atoms_within_3.5_Å_xyz": "H 0.00 0.00 0.00; O 0.56 0.54 0.60; O -1.06 -0.76 -1.00; Ga -1.89 0.93 -0.96; Ga -1.37 -1.84 0.49; Zn 2.20 0.52 -0.66; O -2.11 1.06 0.97; Ga 1.19 -0.29 2.28; O -0.39 -1.46 2.12; O -0.54 1.94 -1.73; O 1.35 0.06 -2.37; Ga -0.66 1.92 1.82; Ga 0.04 -1.27 -2.63; O 2.88 0.04 1.32; O 0.21 3.21 0.88; O 0.40 1.13 3.16; O -0.48 -3.36 0.00; Ga 0.62 3.22 -0.92", "formation_energy_eV": {"r²SCAN": 0.79, "HSE06": 0.59, "DD-PBE0": 0.14, "HISS": 0.36, "HSE06, relaxed": 0.56}, "notes": ["The film doesn't go back once this form is undone, but in r²SCAN stays 1.65 eV over where it began, which could hide a gain of its own."]}, {"hydrogen_is": "a hydroxyl", "hydrogen": [{"nearest_O_Å": 1.062, "next_O_Å": 1.41, "between_those_O_Å": 2.44, "nearest_O's_metals": "Ga at 1.85 Å (4 O), Ga at 1.87 Å (5 O)", "Bader_charge_e": 0.65}], "trapped_electrons": {"of_the_highest_filled_level": "Zn with 3 O has 22% (and gains 0.44 e), In with 5 O has 22% (and gains 0.66 e)", "closest_of_those_metals": "Zn–In at 2.61 Å, against 3.57 in the perfect film"}, "H's_wavenumbers_cm⁻¹": [1970, 1408, 1122], "film's_change": {"furthest_move": "O by 1.54 Å", "move_over_0.5_Å": "5 O, 1 Zn, 2 Ga and 1 In", "bonds_broken": "1 In–O, 3 Ga–O and 1 Zn–O", "bonds_made": "4 Ga–O and 2 Zn–O"}, "atoms_within_3.5_Å_xyz": "H 0.00 0.00 0.00; O -0.39 0.13 -0.98; O 0.59 -0.53 1.16; Ga 1.67 -1.62 0.17; Ga -1.09 -1.47 -1.63; Ga -1.54 1.57 -1.13; O 2.54 -0.56 -1.01; O -1.69 0.33 2.25; O 0.60 -2.70 -0.90; Ga -0.57 -1.19 2.61; O -1.03 2.80 0.10; O -2.42 -1.88 -0.46; In 2.09 0.51 2.52; In -3.26 -0.45 1.08; O -3.28 0.96 -0.66; O 0.51 2.08 2.75; Zn 3.42 0.62 0.28; O 1.40 2.78 -1.58", "formation_energy_eV": {"r²SCAN": 0.77, "HSE06": 0.62, "DD-PBE0": 0.2, "HISS": 0.49, "HSE06, relaxed": 0.58}, "notes": ["The film doesn't go back once this form is undone, but in r²SCAN stays 0.95 eV over where it began, which could hide a gain of its own."]}], "that_level_with_the_lower_of_H⁻_and_a_hydroxyl_beside_two_trapped_electrons_eV": {"r²SCAN": 0.58, "HSE06": 0.39, "DD-PBE0": -0.09, "HISS": 0.02, "HSE06, relaxed": 0.36}, "methods_agree_on_that_one's_sign": false, "notes": ["The defect was undone at 62 minima of charge +1, and the film gained under 0.05 eV at each."], "run_times": ["rough r²SCAN relaxations of a search, in our DFT code, 39 runs (175 atoms): 171 to 582 s each on 8 vCPUs (AMD EPYC, Intel Xeon).", "rough r²SCAN relaxations of a search, in our DFT code, 42 runs (174 to 175 atoms): 8 to 60 s each on one H200.", "r²SCAN single points at the search's sites, with the search for lower states, in our DFT code, 5 runs (175 atoms): 18 to 89 s each on one H200.", "r²SCAN single points at the search's sites, with the search for lower states, in our DFT code (175 atoms): 14 s on one H100.", "r²SCAN relaxation and single point, in our DFT code, 8 runs (174 to 175 atoms): 12 to 13 s each on one H200.", "single points in HSE06, DD-PBE0, HISS, with the search for lower states, in our DFT code, 18 runs (174 to 175 atoms): 37 to 53 s each on one H200.", "HSE06 relaxation and single point, in our DFT code, 8 runs (174 to 175 atoms): 20 to 26 s each on one H200.", "single points in r²SCAN, HSE06, DD-PBE0, HISS, with the search for lower states, in our DFT code (174 atoms): 114 s on one H200.", "single points in HSE06, with the search for lower states, in our DFT code (174 atoms): 35 s on one H200.", "the whole cell's rough r²SCAN force constants, by finite differences, in our DFT code, 15 runs (175 atoms): 118 to 159 s each on one H200.", "r²SCAN saddle search and single point, in our DFT code, 10 runs (175 atoms): 13 to 26 s each on one H200.", "HSE06 saddle search and single point, in our DFT code, 10 runs (175 atoms): 24 to 44 s each on one H200.", "the molecule H₂ in each method, in our DFT code (2 atoms): 68 s on one H200.", "r²SCAN relaxation and single point, in our DFT code, 8 runs (174 to 175 atoms): 179 to 368 s each on 8 vCPUs (AMD EPYC, Intel Xeon).", "single points in HSE06, DD-PBE0, HISS, with the search for lower states, in our DFT code, 5 runs (175 atoms): 41 to 53 s each on one H100.", "HSE06 relaxation and single point, in our DFT code, 5 runs (175 atoms): 23 to 28 s each on one H100.", "r²SCAN force constants by finite differences, in our DFT code, 7 runs (175 atoms): 10 to 16 s each on one H200.", "rough r²SCAN relaxations of a search, in our DFT code, 102 runs (174 to 175 atoms): 187 to 2,963 s each on 4 vCPUs (AMD EPYC, Intel Xeon).", "r²SCAN force constants by finite differences, in our DFT code, 3 runs (175 atoms): 331 to 648 s each on 8 vCPUs (AMD EPYC, AMD EPYC 9755)."]}